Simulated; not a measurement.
{"formula": "LuPS4", "space_group": "P2_1/c", "property": "refractive index and optical absorption", "method": {"name": "r²SCAN+rVV10 by independent particles, moved to HSE06's gap, without excitons, local fields, phonons or spin–orbit coupling", "program": "dft", "known_error": "In our tests on 54 crystals with direct gaps over 1.2 eV, it missed the refractive index measured below the gap by 3% on average, while Abbe numbers were about a quarter too high, and absorption near the edge was often only half the measured."}, "notes": ["Local fields would lower the index and the absorption most for light polarised perpendicular to its layers. In our tests on four layered semiconductors, that index less the one within the layers was 0.2 to 0.6 too high, so a large birefringence may be half the real one, and a small one many times too small or of the wrong sign.", "The onsets share the error of HSE06's gap. In our tests on 150 semiconductors to which it gave 1 to 4 eV, HSE06 missed the measured gap by 0.3 eV on average, and was up to about 1 eV too narrow in ionic ones.", "The remaining notes are on the crystal's structure and ground state.", "The gap in r²SCAN+rVV10 is typically 20 to 30% too narrow, by our tests."], "structure": {"cell": {"a": 8.128, "b": 6.43, "c": 12.464, "beta": 122.48}, "sites": [["Lu", "4e", 0.0608, 0.1761, 0.1662], ["P", "4e", 0.2009, 0.2272, 0.4661], ["S", "4e", 0.0871, 0.7332, 0.5894], ["S", "4e", 0.2346, 0.5439, 0.8917], ["S", "4e", 0.2547, 0.0522, 0.8696], ["S", "4e", 0.3738, 0.2458, 0.6556]], "relaxed_in": "r²SCAN+rVV10", "starting_structure": "a measured one from the Crystallography Open Database"}, "values": {"refractive_index_at_long_wavelengths": 2.31, "electronic_permittivity": 5.35, "refractive_index_at_589_nm": 2.41, "refractive_index_at_589_nm_by_polarisation": {"nearly perpendicular to the bc plane": 2.32, "along b": 2.4, "at 5° from c": 2.49}, "birefringence_at_long_wavelengths": 0.147, "birefringence_at_589_nm": 0.173, "abbe_number": 19, "onset_of_direct_absorption_at_1_per_μm_eV": 3.54, "onset_above_band_gap_eV": 0.41, "onset_of_direct_absorption_at_10_per_μm_eV": 4.21, "direct_absorption_at_589_nm_per_μm": 0, "efficiency_of_an_ideal_solar_cell_0.5_μm_thick_by_direct_absorption_percent": 1.5}, "ground_state": {"method": "r²SCAN+rVV10", "program": "dft", "energy_above_hull_meV_per_atom": 0, "magnetic_order": "none"}, "notes_on_the_results": {"notes": ["Every transition is moved up by 0.72 eV, which makes the least direct gap 3.13 eV, as in HSE06. That is also its band gap.", "The transition across r²SCAN+rVV10's least direct gap, at Γ, is weak: its Kane energy 2|p|²/m is 0.08 eV, as a mean over polarisations. The first transition at that point whose mean Kane energy is 1 eV or more lies 1.53 eV higher.", "Direct absorption that is under 1 per μm, but can still matter in a thick piece, begins at the least direct gap of 3.13 eV.", "Some polarisation reaches 1 per μm at 3.36 eV, and at 3.59 eV all of them do, a spread of 0.22 eV. The first polarisation lies at 25° from c and the last at 44° from a, 77° apart.", "Up to 10 eV, the mean ε₂, smoothed, has a peak of 8.4 at 8.3 eV.", "Sunlight (AM1.5G) offers 1.3 mA/cm² above the band gap of 3.13 eV, of which a film 500 nm thick on a mirror, with no reflection at its front, absorbs 0.6. With only the radiative loss of a perfect absorber with that gap, a film's efficiency would be 1.5%."]}, "run_times": {"this_property": ["HSE06 single point with band energies (24 atoms, 18 k-points, bands at 6 k-points): 55 s on 16 vCPUs (AMD EPYC).", "r²SCAN+rVV10 single point with independent-particle optics, 2 runs (24 atoms, 36 k-points): 27 s (1 k-point for the optics, 61 empty bands) and 5.0 min (122 empty bands) on 16 vCPUs (AMD EPYC).", "Together these used 1.7 vCPU-hours."]}}